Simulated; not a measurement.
{"formula": "HfZrFeCo", "space_group": "F-43m", "property": "orbital make-up of the electronic states", "method": {"name": "r²SCAN, with Löwdin's projections of the states", "program": "our DFT code", "known_error": "In our tests on 61 crystals, our DFT code and VASP agreed within 0.05 eV on a centre and 1 point on a share nine times in ten, but another choice of orbitals often changes a share by 10 to 60% of itself, and typically moves a centre by 0.1 eV, or by 0.3 for an early metal's d and 0.7 for a metal's p."}, "notes": ["Our DFT code projects the states on free atoms' orbitals, made orthogonal by Löwdin's method, and our own script averages over energy, so counts and shares are approximate.", "A shell's centre is the mean energy of the middle 80% of its filled states, over all its element's atoms, and its marks are the means around their 10% and 90% points. Its count includes its share of the bonds, so a formally empty shell has one too.", "Energies are from the Fermi level, and states are counted down to −12 eV, or −17 for Hf 5d and Zr 4d. A shell may have gaps between its marks, so its centre is a mean and needn't be a level. Weight in a distant band can pull a mark far out, and the centre too.", "Densities of states are of both spins, and are converged to about 5%, except beside narrow peaks and in dips. Those at the Fermi level are averaged over about 0.1 eV, so beside a steep edge they take in its tail.", "The rest of the states lies in shells that aren't named, such as most elements' outer s, or in no orbital, as between the atoms. Most metals' empty p shells aren't projected on, so their neighbours' counts and shares take in part of that weight.", "These states are calculated without spin–orbit coupling, which would split Hf 5d.", "The remaining notes are on the crystal's structure and ground state.", "r²SCAN puts the magnetic metals Cr, Fe and Co too low in energy beside many of their compounds, so one that has been made can seem unstable, most of all where that element is among its competing phases.", "r²SCAN can give a metal moments that are too large, or that the real one lacks, and can choose the wrong order."], "structure": {"cell": {"a": 6.352}, "sites": [["Hf", "4a", 0, 0, 0], ["Zr", "4b", 0.5, 0.5, 0.5], ["Fe", "4c", 0.25, 0.25, 0.25], ["Co", "4d", 0.75, 0.75, 0.75]], "relaxed_in": "r²SCAN", "starting_structure": "a calculated one from the Alexandria database"}, "values": {"filled_shells": {"Hf 5d": {"electrons_per_atom": 3.1, "centre_eV": -2.28, "lower_mark_eV": -4.0, "upper_mark_eV": -0.7}, "Zr 4d": {"electrons_per_atom": 3.2, "centre_eV": -2.33, "lower_mark_eV": -4.1, "upper_mark_eV": -0.7}, "Fe 3d": {"electrons_per_atom": 6.9, "centre_eV": -1.53, "lower_mark_eV": -3.0, "upper_mark_eV": -0.6}, "Co 3d": {"electrons_per_atom": 7.8, "centre_eV": -2.23, "lower_mark_eV": -3.5, "upper_mark_eV": -1.0}}, "states_at_the_fermi_level_per_eV_per_atom": 0.45, "mean_states_per_eV_per_atom_in_ranges_from_the_fermi_level": {"−1.5 to 0 eV": 1.21, "−0.3 to 0 eV": 0.49, "0 to 0.3 eV": 0.41, "0 to 1.5 eV": 0.67}, "shares_at_the_fermi_level_percent": {"Zr 4d": 23, "Fe 3d": 20, "Hf 5d": 19, "Co 3d": 13, "the rest": 25}, "states_at_the_fermi_level_per_eV_per_atom_of_its_element": {"Hf 5d": 0.34, "Zr 4d": 0.42, "Fe 3d": 0.35, "Co 3d": 0.23}}, "ground_state": {"method": "r²SCAN", "program": "our DFT code", "energy_above_hull_meV_per_atom": 53, "magnetic_order": "ferromagnetic"}, "notes_on_the_results": {"notes": ["Within 1.5 eV of the Fermi level the density of states, per eV and atom and averaged over about 0.1 eV, is highest (2.22) at the lower end of that range. Within 1.5 eV of the Fermi level it is lowest (0.39) at +0.15 eV."]}, "run_times": {"this_property": ["Our DFT code, r²SCAN single point with density of states (4 atoms, 10×10×10 k-mesh, 18×18×18 k-mesh for the density of states, spin-polarised): 64 s on 4 vCPUs (AMD EPYC)."]}}